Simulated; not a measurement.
{"formula": "Li2HfZrO2N2", "space_group": "P4/mmm", "property": "spin–orbit splittings at the band edges", "method": {"name": "r²SCAN with spin–orbit coupling", "program": "dft", "known_error": "In our tests on 11 semiconductors with no atom heavier than tellurium, r²SCAN's split-off energies were typically 5% under the measured ones (in Carrier and Wei, arXiv:cond-mat/0403409), while its gaps are usually too narrow, and its spin splittings have had only one test against measurement (Sakano et al., arXiv:1205.3005)."}, "notes": ["The bands, and so the gap, were made self-consistent with spin–orbit coupling, with no atom moved.", "The crystal has an inversion, which with time reversal keeps every level twofold, so no band's spins are split.", "The remaining notes are on the crystal's structure and ground state.", "The ground state's two gaps alone don't show whether spin–orbit coupling has inverted the bands."], "caution": "The crystal's structure or ground state is in some doubt; see the notes after the results.", "structure": {"cell": {"a": 4.45, "c": 4.198}, "sites": [["Li", "2e", 0, 0.5, 0.5], ["Hf", "1a", 0, 0, 0], ["Zr", "1c", 0.5, 0.5, 0], ["O", "1b", 0, 0, 0.5], ["O", "1d", 0.5, 0.5, 0.5], ["N", "2f", 0, 0.5, 0]], "relaxed_in": "r²SCAN", "starting_structure": "a calculated one from the Open Quantum Materials Database"}, "values": {"r²SCAN_gap_without_the_coupling_eV": 0.14, "r²SCAN_gap_with_the_coupling_eV": 0.1, "valence_top_at": "Γ", "conduction_bottom_at": "Γ", "valence_spin_splitting_meV": 0, "valence_spin_splitting_coefficient_α_eV_Å": 0, "conduction_spin_splitting_meV": 0, "conduction_spin_splitting_coefficient_α_eV_Å": 0}, "ground_state": {"method": "r²SCAN", "program": "dft", "energy_above_hull_meV_per_atom": 43, "magnetic_order": "none"}, "notes_on_the_results": {"notes": ["Without the coupling, neither edge is a threefold level that lies clear of the other bands, so no split-off energy is given.", "The remaining notes are on the crystal's structure and ground state.", "In r²SCAN, a gap as narrow as this crystal's is often half the real one, or less."]}, "run_times": {"this_property": ["r²SCAN+SOC single point with band energies (8 atoms, 180 k-points, with a search for the band edges over many further k-points): 6 s on 16 vCPUs (Intel Xeon)."]}}